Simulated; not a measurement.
{"formula": "C9H19AlN2", "space_group": "Pmmn", "property": "relaxed structure and formation energy", "method": {"name": "r²SCAN+rVV10", "program": "dft", "known_error": "On molecular and organic crystals with hydrogen in our tests, none with a Hubbard U, it put 14 formation energies 0.1 eV per atom below their measured enthalpies, and made volumes 5% too small, on average. Its competing phases and elements may have used any of our builds. Put on one zero, their energies agreed within 0.13 meV per atom in nine of ten, but about one magnetic run in fifty ended in another state."}, "notes": ["The hull is built from a list of measured and predicted phases of these elements, in the same method. Most of those were relaxed by a learned potential and then loosely by DFT, which in a few left the potential's cell as it was.", "The formation energy leaves out zero-point energy, which matters with so much hydrogen.", "The cohesive energy is relative to free atoms, and not to free molecules.", "An organic compound can lie far above the hull and still keep, since its bonds change only over high barriers.", "The groups are judged by their atoms' distances, and leave out bonds to metals.", "A label such as H1 counts that element's sites, in the structure's order.", "Our list of phases has no other structure of this formula, so none was compared.", "In a crystal of molecules, the gap in r²SCAN+rVV10 was typically 35 to 45% narrower than by G₀W₀ in our tests."], "values": {"formation_energy_eV_per_atom": -0.183, "energy_above_hull_meV_per_atom": 139, "cohesive_energy_eV_per_atom": 4.28, "band_gap_eV": 2.5, "gap_is_direct": false, "least_direct_gap_eV": 2.52, "density_g_per_cm3": 1.17, "volume_Å3_per_atom": 8.37, "magnetic_order": "none", "covalent_groups_of_non_metals_per_formula_unit": {"C7H13N2": 1, "CH3": 2}, "dimensions_of_bonding": 0, "is_polar": false, "nearest_neighbours_Å": {"H–C": 1.08, "N–C": 1.33, "N–Al": 1.9}, "neighbours": {"N": "2 C at 1.33 and 1.46 Å (119° apart) and 1 Al at 1.90 Å", "H1, H2, H3, H4, H5, H6 and H7": "1 C at 1.08 to 1.10 Å", "Al": "2 N at 1.90 Å and 2 C at 1.97 Å [AlN₂C₂ tetrahedron, angles 96 to 112°]", "C1": "1 H at 1.08 Å and 2 C at 1.40 Å (C–C–C 127°)", "C2": "1 N at 1.33 Å and 2 C at 1.40 and 1.50 Å", "C3": "3 H at 1.09 Å and 1 C at 1.50 Å", "C4": "3 H (1 at 1.09 and 2 at 1.10 Å) and 1 N at 1.46 Å", "C5": "3 H (1 at 1.09 and 2 at 1.10 Å) and 1 Al at 1.97 Å"}, "lowest_mixture_of_other_formulas": [{"formula": "CH4", "space_group": "I-43m", "share_of_atoms": 0.645, "formation_energy_eV_per_atom": -0.258, "structure_is_from": "the Materials Project"}, {"formula": "C", "share_of_atoms": 0.161}, {"formula": "NH3", "space_group": "P2_13", "share_of_atoms": 0.129, "formation_energy_eV_per_atom": -0.365, "structure_is_from": "the Materials Project"}, {"formula": "AlN", "space_group": "P6_3mc", "share_of_atoms": 0.065, "formation_energy_eV_per_atom": -1.678, "structure_is_from": "the Materials Project"}], "energy_above_that_mixture_meV_per_atom": 139}, "structure": {"origin_choice": 2, "cell": {"a": 7.3, "b": 9.036, "c": 7.87}, "sites": [["N", "4e", 0.25, 0.0939, 0.1377], ["H", "2a", 0.25, 0.25, 0.7531], ["H", "4e", 0.25, 0.0072, 0.7242], ["H", "4e", 0.25, 0.5491, 0.3466], ["H", "4f", 0.6022, 0.25, 0.3739], ["H", "8g", 0.0256, 0.1533, 0.5266], ["H", "8g", 0.1296, 0.5924, 0.8825], ["H", "8g", 0.1284, 0.6182, 0.1703], ["Al", "2a", 0.25, 0.25, 0.2997], ["C", "2a", 0.25, 0.25, 0.8904], ["C", "4e", 0.25, 0.1109, 0.9698], ["C", "4e", 0.25, 0.5234, 0.8579], ["C", "4e", 0.25, 0.5553, 0.2082], ["C", "4f", 0.0279, 0.25, 0.4423]], "relaxed_in": "r²SCAN+rVV10", "before_relaxation": {"source": "a measured one from the Crystallography Open Database", "space_group": "Pmmn", "origin_choice": 2, "cell": {"a": 7.598, "b": 9.126, "c": 8.267}, "sites": [["N", "4e", 0.25, 0.0961, 0.1494], ["H", "2a", 0.25, 0.25, 0.8052], ["H", "4e", 0.25, 0.011, 0.777], ["H", "4e", 0.25, 0.545, 0.332], ["H", "4f", 0.5669, 0.25, 0.3622], ["H", "8g", 0.0309, 0.1641, 0.4997], ["H", "8g", 0.143, 0.584, 0.905], ["H", "8g", 0.145, 0.604, 0.186], ["Al", "2a", 0.25, 0.25, 0.303], ["C", "2a", 0.25, 0.25, 0.9177], ["C", "4e", 0.25, 0.1132, 0.9911], ["C", "4e", 0.25, 0.5198, 0.8821], ["C", "4e", 0.25, 0.5526, 0.2171], ["C", "4f", 0.0335, 0.25, 0.4327]]}}, "measured": ["Measured at 298 K: a = 7.598 Å, b = 9.126 Å and c = 8.267 Å (Li et al., Dalton transactions, 2013; COD 7022947). The relaxed volume is 9.4% smaller. In the measured cell, the relaxed fractional coordinates put every atom but H within 0.23 Å of its measured place, and every H within 0.44 Å. A measured place of H is often rough, above all where it was found with X-rays, which hardly see H and put it too near the atom that it is bonded to."], "notes_on_the_results": {"notes": ["DFT reaches this structure both by itself and after a learned potential has taken the relaxation's first steps. No distortion of lower symmetry was looked for, except any that an order of spins or orbitals brings, so the crystal may be unstable against one.", "Its volume ends 9% smaller than in the measured structure from which it began. The calculation leaves out thermal and zero-point expansion.", "The strongest bonds, judged by their lengths, form separate AlC₉N₂H₁₉ groups, and the shortest contact between those is H–H at 2.16 Å. Between atoms other than H it is C–C at 3.52 Å.", "The formation energy is relative to N₂ molecules, H₂ molecules, fcc Al and graphite.", "No moments survive from a start with parallel spins.", "The band gap is indirect, from the zone-boundary point k = (0, 0, 0.5) to Γ. The least direct gap lies at the zone-boundary point k = (0, 0, 0.5). Here k is in the reciprocal axes of the conventional cell."]}, "run_times": {"relaxation_and_ground_state": ["The learned potential PET-MAD, first guess at the structure, which DFT may not use (62 atoms): 29 s on 4 vCPUs (AMD EPYC).", "r²SCAN+rVV10 single point, 2 runs (62 atoms, 3×3×3 k-mesh, spin-polarised): 10 to 11 s each on 16 vCPUs (AMD EPYC).", "r²SCAN+rVV10 relaxation, 4 runs (62 atoms): from 10 s (3×3×3 k-mesh, 5 steps) to 20 s (3×3×3 k-mesh, 10 steps) on 16 vCPUs (AMD EPYC), summing to 66 s.", "r²SCAN+rVV10 single point with band energies, 2 runs (62 atoms, 24 k-points): 9 s (bands at 9 k-points) and 14 s (bands at 57 k-points) on 16 vCPUs (AMD EPYC).", "Together these used 31 vCPU-minutes."]}}